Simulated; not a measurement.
{"formula": "UIr2Zn20", "space_group": "Fd-3m", "property": "orbital make-up of the electronic states", "method": {"name": "r²SCAN, with Löwdin's projections of the states", "program": "our DFT code", "known_error": "In our tests on 61 crystals, our DFT code and VASP agreed within 0.05 eV on a centre and 1 point on a share nine times in ten, but another choice of orbitals often changes a share by 10 to 60% of itself, and typically moves a centre by 0.1 eV, or by 0.3 for an early metal's d and 0.7 for a metal's p."}, "notes": ["Our DFT code projects the states on free atoms' orbitals, made orthogonal by Löwdin's method, and our own script averages over energy, so counts and shares are approximate.", "A shell's centre is the mean energy of the middle 80% of its filled states, over all its element's atoms, and its marks are the means around their 10% and 90% points. Its count includes its share of the bonds, so a formally empty shell has one too.", "In our tests against measurement (in arXiv:1505.05245 and arXiv:2007.11150), r²SCAN put the d states of Zn and Cd 1.6 to 3.2 eV too high.", "Energies are from the Fermi level, and states are counted down to −12 eV, or −17 for U 6d and Zn 3d. A shell may have gaps between its marks, so its centre is a mean and needn't be a level. Weight in a distant band can pull a mark far out, and the centre too.", "In reality the 5f states of U are much changed by spin–orbit coupling and by correlation, which are left out, so their figures are only a rough guide.", "Densities of states are of both spins, and are converged to about 5%, except beside narrow peaks and in dips. Those at the Fermi level are averaged over about 0.1 eV, so beside a steep edge they take in its tail.", "The d shell of U is wide enough to take in part of the neighbours' states, so its weight in the filled states and at the Fermi level can be too high.", "These states are calculated without spin–orbit coupling, which would split Ir 5d.", "The remaining notes are on the crystal's structure and ground state.", "A partly filled 5f shell has several states in r²SCAN, and a calculation can end in one that is up to 0.1 eV per atom above the lowest, with another gap and another ranking of the magnetic orders. In our tests, r²SCAN's volumes for metals with moments on uranium ran from 4% too small to 7% too large.", "DFT can miss strong correlation in the 5f bands of uranium, so the real states at the Fermi level may be quite different.", "r²SCAN can give a metal moments that are too large, or that the real one lacks, and can choose the wrong order."], "caution": "Some of these results are doubtful; see the notes after them.", "structure": {"origin_choice": 2, "cell": {"a": 14.102}, "sites": [["U", "8a", 0.125, 0.125, 0.125], ["Ir", "16d", 0.5, 0.5, 0.5], ["Zn", "16c", 0, 0, 0], ["Zn", "48f", 0.4864, 0.125, 0.125], ["Zn", "96g", 0.06, 0.06, 0.3234]], "relaxed_in": "r²SCAN", "starting_structure": "a calculated one from the Materials Project"}, "values": {"filled_shells": {"U 6d": {"electrons_per_atom": 4.6, "centre_eV": -2.51, "lower_mark_eV": -6.9, "upper_mark_eV": -0.6}, "U 5f": {"electrons_per_atom": 3.0, "centre_eV": -0.56, "lower_mark_eV": -1.5, "upper_mark_eV": -0.2}, "Ir 5d": {"electrons_per_atom": 8.6, "centre_eV": -3.3, "lower_mark_eV": -6.5, "upper_mark_eV": -1.9}, "Zn 3d": {"electrons_per_atom": 10.0, "centre_eV": -7.59, "lower_mark_eV": -8.2, "upper_mark_eV": -7.1}}, "states_at_the_fermi_level_per_eV_per_atom": 0.26, "mean_states_per_eV_per_atom_in_ranges_from_the_fermi_level": {"−1.5 to 0 eV": 0.37, "−0.3 to 0 eV": 0.28, "0 to 0.3 eV": 0.28, "0 to 1.5 eV": 0.38}, "shares_at_the_fermi_level_percent": {"U 5f": 31, "U 6d": 8, "Ir 5d": 7, "Zn 3d": 2, "the rest": 53}, "states_at_the_fermi_level_per_eV_per_atom_of_its_element": {"U 6d": 0.47, "U 5f": 1.81, "Ir 5d": 0.2, "Zn 3d": 0.005}}, "ground_state": {"method": "r²SCAN", "program": "our DFT code", "energy_above_hull_meV_per_atom": 0, "magnetic_order": "ferromagnetic", "kind_of_order_is_decided_in_this_method": false}, "notes_on_the_results": {"notes": ["Within 1.5 eV of the Fermi level the density of states, per eV and atom and averaged over about 0.1 eV, is highest (0.55) at +1.15 eV. Within 1.5 eV of the Fermi level it is lowest (0.17) at +0.30 eV.", "The rest of the states lies in shells that aren't named, such as most elements' outer s, or in no orbital, as between the atoms. At the Fermi level it is so large that the named shells are a poor description. Most metals' empty p shells aren't projected on, so their neighbours' counts and shares take in part of that weight.", "The remaining notes are on the crystal's structure and ground state.", "The ground state's moments on uranium are the spins alone, without the orbital moments that spin–orbit coupling brings. The real moments on uranium, and their order, may be quite different, and in many such metals they vanish.", "The magnetic order is undecided, since the lowest states are too close to rank with confidence.", "A distortion to a lower symmetry shifts atoms by up to 0.04 Å, which is averaged out in the structure that is given."]}, "run_times": {"this_property": ["Our DFT code, r²SCAN single point with density of states (92 atoms, 4×4×4 k-mesh, 8×8×8 k-mesh for the density of states, spin-polarised): 52 min on 16 vCPUs (AMD EPYC)."]}}